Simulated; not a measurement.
{"material": "YGa on BAs(110)", "family": "metallic compounds on III–V and II–VI semiconductors", "design": {"semiconductor": "BAs", "face": "(110)", "contact": "YGa"}, "name": "YGa on BAs(110)", "semiconductor": "BAs", "semiconductor_face": "(110)", "contact": "YGa", "contact_structure": "relaxed from COD 2310244", "contact_space_group": "Cmcm", "spin": "none, so any magnetic order is left out", "terminating_element": null, "segregated_element": null, "method": "Periodic cells of alternating semiconductor and contact, each with two interfaces and its own orientation of the contact, which takes the strain. The learned potential PET-MAD chose each cell's endings and arrangement. Our DFT code then relaxed all but the semiconductor's middle in r²SCAN (PAW, 480 eV). A barrier joins r²SCAN's Fermi level to the bulk's HSE06 band edges through the electrostatic potential in that middle, with spin–orbit coupling in the valence edge. It and the interface energy are means of the cell's two interfaces. The interface energy is against the bulk semiconductor and the strained contact, whose strain energy is the learned potential's, at the chemical potentials given, which are in the middle of any range that is left free, and against the pure element for any added atoms. That with no reservoir has each cell at the potentials that favour it least, of those that the two crystals allow. A relaxation has settled once its forces are under 0.12 eV/Å and the next step promises under 0.03 eV, or once they are under 0.35 eV/Å and two steps have gained under 0.03 eV.", "check_against_measurements": {"summary": "This method failed its comparison with measurements on such contacts. Against 47 published barriers of cleanly laid contacts on III–V crystals, nearly all pure metals and two on an antimony-covered face, it was 0.30 eV off (root mean square), and 0.19 eV too low on average. The difference between two contacts on one crystal was 0.22 eV off, which is worse than the 0.17 eV of predicting none, though the difference between two semiconductors under one metal did beat that. These compounds, the ordered alloys and interface energies are unchecked. So these values are this method's, and aren't known to be a real contact's.", "properties": {}}, "notes": ["arsenic's chemical potential is against its layers as r²SCAN relaxed them, which lie much further apart than in grey arsenic", "every interface is clean and at 0 K; the search lets the outer 3 to 4 Å of each crystal mix, which for a reactive metal can take up most or all of the contact, as that may be only 11 Å thick", "the search is short and can miss the lowest arrangement, and the barriers have no image lowering or band bending", "the k-mesh is shifted to leave out the zone's centre, so states at a band's very edge aren't sampled; a negative barrier means that the Fermi level lies in the band, and its size is rough", "VASP supplied the band edges' small steps from the k-mesh to the true extrema, and the spin–orbit shift"], "caution": "Some of these results are doubtful; see the notes after them.", "electron_barrier_eV": 1.62, "hole_barrier_eV": 0.14, "hse06_band_gap_eV": 1.76, "interface_energy_J_per_m2": -0.93, "interface_energy_with_no_reservoir_J_per_m2": -0.22, "values_are": "means over the cells", "cells_without_a_result": 0, "barrier_standard_error_eV": 0.17, "barrier_standard_error_is": "from the difference between a cell's two interfaces", "chemical_potentials_against_the_elements_eV": {"B": -0.1, "As": -0.1, "Y": -0.78, "Ga": -0.78}, "cells": [{"contact_face": "(111)", "contact_strains_percent": [2.0, -5.0], "area_angstrom2": 32.4, "formula": "As28B23Ga7Y10", "electron_barrier_eV": 1.62, "hole_barrier_eV": 0.14, "interface_energy_J_per_m2": -0.93, "rough_electron_barriers_at_the_semiconductors_upper_and_lower_faces_from_the_field_in_its_middle_eV": [1.45, 1.79], "k_mesh": [6, 6, 1], "largest_force_eV_per_angstrom": 0.116, "relaxation_settled": true, "thickest_mixed_layer_angstrom": 2.7, "contact_atoms": 17, "contact_atoms_over_3.6_angstrom_from_the_semiconductors": 6, "structure_from_the_learned_potential": {"lattice_angstrom": [[3.384, 4.786, 0.0], [-3.384, 4.786, 0.0], [0.632, -0.131, 35.129]], "species": ["Ga", "Y", "As", "Ga", "Y", "As", "Y", "Y", "As", "B", "As", "B", "As", "As", "B", "As", "B", "B", "As", "B", "As", "B", "As", "B", "As", "B", "As", "B", "As", "B", "As", "B", "As", "B", "As", "B", "As", "B", "As", "B", "As", "B", "As", "B", "As", "B", "As", "B", "As", "As", "As", "B", "B", "B", "As", "As", "Y", "As", "Ga", "Y", "Ga", "Y", "Ga", "Y", "Y", "Ga", "Ga", "Y"], "cartesian_positions_angstrom": [[-1.697, 3.959, -15.297], [0.483, 2.056, -15.281], [1.728, 6.966, -13.178], [-0.128, 4.194, -13.115], [2.831, 4.146, -13.01], [-1.688, 6.146, -12.847], [0.263, 5.977, -10.781], [0.225, 2.484, -10.519], [-0.5, 8.821, -10.303], [0.027, 4.711, -8.534], [-1.67, 5.916, -8.474], [3.326, 4.795, -8.438], [1.696, 6.064, -8.382], [0.023, 3.586, -6.821], [-1.68, 7.151, -6.782], [-0.016, 8.369, -6.765], [-1.701, 2.436, -6.722], [-3.393, 4.79, -5.078], [-1.691, 5.978, -5.08], [0.011, 4.79, -5.09], [1.694, 6.0, -5.064], [-1.692, 7.18, -3.384], [0.0, 8.376, -3.384], [-1.692, 2.393, -3.384], [0.0, 3.59, -3.384], [-3.384, 4.786, -1.692], [-1.692, 5.983, -1.692], [0.0, 4.786, -1.692], [1.692, 5.983, -1.692], [1.692, 2.393, 0.0], [0.0, 8.376, 0.0], [-1.692, 2.393, 0.0], [0.0, 3.59, 0.0], [-3.384, 4.786, 1.692], [-1.692, 5.983, 1.692], [0.0, 4.786, 1.692], [1.692, 5.983, 1.692], [-1.692, 7.18, 3.384], [0.0, 8.376, 3.384], [-1.692, 2.393, 3.384], [0.0, 3.59, 3.384], [-3.388, 4.782, 5.078], [-1.696, 5.984, 5.08], [-0.0, 4.786, 5.093], [1.694, 5.985, 5.063], [-1.686, 2.395, 6.736], [-0.002, 8.358, 6.764], [1.683, 2.387, 6.776], [-0.006, 3.59, 6.799], [1.692, 6.012, 8.39], [-1.719, 5.982, 8.465], [-0.007, 9.54, 8.465], [0.0, 4.825, 8.491], [1.686, 2.413, 10.108], [-0.005, 8.428, 10.232], [0.218, 3.924, 10.368], [2.037, 6.37, 11.154], [-1.88, 6.157, 11.899], [-0.778, 7.751, 13.37], [0.138, 4.45, 13.377], [1.44, 7.264, 14.253], [0.294, 0.68, 14.316], [1.183, 5.491, 16.195], [-0.943, 7.506, 16.427], [-0.973, 3.556, 16.937], [0.162, 0.772, 17.249], [-0.049, 8.584, 19.074], [1.138, 5.758, 19.428]]}, "structure_relaxed_in_r2scan": {"lattice_angstrom": [[3.384, 4.786, 0.0], [-3.384, 4.786, 0.0], [0.762, -0.243, 35.113]], "species": ["Ga", "Y", "As", "Ga", "Y", "As", "Y", "Y", "As", "B", "As", "B", "As", "As", "B", "As", "B", "B", "As", "B", "As", "B", "As", "B", "As", "B", "As", "B", "As", "B", "As", "B", "As", "B", "As", "B", "As", "B", "As", "B", "As", "B", "As", "B", "As", "B", "As", "B", "As", "As", "As", "B", "B", "B", "As", "As", "Y", "As", "Ga", "Y", "Ga", "Y", "Ga", "Y", "Y", "Ga", "Ga", "Y"], "cartesian_positions_angstrom": [[-1.761, 4.069, -15.275], [0.412, 2.138, -15.284], [1.738, 6.931, -13.15], [-0.055, 4.131, -13.096], [2.861, 4.132, -12.96], [-1.648, 6.142, -12.98], [0.23, 5.95, -10.773], [0.216, 2.459, -10.487], [-0.436, 8.792, -10.276], [0.038, 4.681, -8.544], [-1.66, 5.899, -8.454], [3.34, 4.8, -8.416], [1.711, 6.066, -8.387], [0.021, 3.58, -6.786], [-1.685, 7.15, -6.767], [-0.02, 8.367, -6.749], [-1.7, 2.434, -6.71], [-3.395, 4.788, -5.073], [-1.691, 5.971, -5.074], [0.01, 4.786, -5.083], [1.69, 5.995, -5.058], [-1.692, 7.18, -3.384], [0.0, 8.376, -3.384], [-1.692, 2.393, -3.384], [0.0, 3.59, -3.384], [-3.384, 4.786, -1.692], [-1.692, 5.983, -1.692], [0.0, 4.786, -1.692], [1.692, 5.983, -1.692], [1.692, 2.393, 0.0], [0.0, 8.376, 0.0], [-1.692, 2.393, 0.0], [0.0, 3.59, 0.0], [-3.384, 4.786, 1.692], [-1.692, 5.983, 1.692], [0.0, 4.786, 1.692], [1.692, 5.983, 1.692], [-1.692, 7.18, 3.384], [0.0, 8.376, 3.384], [-1.692, 2.393, 3.384], [0.0, 3.59, 3.384], [-3.396, 4.786, 5.07], [-1.703, 5.98, 5.07], [-0.002, 4.792, 5.08], [1.688, 5.986, 5.055], [-1.697, 2.413, 6.714], [-0.019, 8.358, 6.743], [1.671, 2.388, 6.758], [-0.011, 3.596, 6.77], [1.683, 6.03, 8.375], [-1.725, 5.972, 8.442], [-0.029, 9.54, 8.448], [0.011, 4.82, 8.456], [1.672, 2.392, 10.106], [-0.054, 8.432, 10.213], [0.225, 3.946, 10.339], [2.081, 6.385, 11.133], [-1.901, 6.183, 11.94], [-0.834, 7.715, 13.473], [0.149, 4.487, 13.357], [1.443, 7.292, 14.283], [0.286, 0.671, 14.339], [1.225, 5.501, 16.213], [-0.921, 7.462, 16.497], [-0.913, 3.577, 16.927], [0.167, 0.76, 17.286], [0.029, 8.552, 19.057], [1.181, 5.712, 19.518]]}}], "notes_on_the_results": {"notes": ["in cell 1 the two interfaces together are rich in the semiconductor's anions, as the search could choose among a face's endings and add atoms; a real contact with fewer to draw on could have another barrier", "at hole barriers under 0.23 eV the Fermi level is inside r²SCAN's own valence band, whose holes may hold the barrier up", "in its cell the two crystals have mixed, so the interface isn't abrupt: the barrier there is that of the mixed layer found, and not of the contact's own crystal and face, and the interface energy includes the heat of that reaction, as far as this thin cell and short search let it go", "the search could add or remove atoms at the chemical potentials given, as if from a reservoir, and the interface energy includes what that gained; had the two crystals been their only source, with pure elements left over, the same cells would give −0.22 J/m², or less if those elements reacted in turn"]}, "run_times": ["structure search with the learned potential PET-MAD, 2 runs (68 to 98 atoms): 338 to 756 s each on 16 vCPUs (AMD EPYC).", "r²SCAN relaxation in our DFT code (68 atoms): 41 s on 16 vCPUs (AMD EPYC).", "r²SCAN single point in our DFT code (68 atoms): 138 s on 16 vCPUs (AMD EPYC)."]}